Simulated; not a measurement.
{"formula": "Na2(OH)I", "space_group": "P2_1/m", "property": "refractive index and optical absorption", "method": {"name": "r²SCAN by independent particles, moved to HSE06's gap, without excitons, local fields, phonons or spin–orbit coupling", "program": "dft", "known_error": "In our tests on 54 crystals with direct gaps over 1.2 eV, it missed the refractive index measured below the gap by 3% on average, while Abbe numbers were about a quarter too high, and absorption near the edge was often only half the measured."}, "notes": ["If p, d or f levels of I form a band edge, spin–orbit coupling mixes them, which can shrink the spread between polarisations.", "The onsets share the error of HSE06's gap. In our tests on 150 semiconductors to which it gave 1 to 4 eV, HSE06 missed the measured gap by 0.3 eV on average, and was up to about 1 eV too narrow in ionic ones.", "The remaining notes are on the crystal's structure and ground state.", "The gap in r²SCAN is typically 20 to 30% too narrow, by our tests."], "caution": "Some of these results are doubtful; see the notes after them.", "values": {"refractive_index_at_long_wavelengths": 1.74, "electronic_permittivity": 3.03, "refractive_index_at_589_nm": 1.78, "refractive_index_at_589_nm_by_polarisation": {"at 8° from c": 1.77, "along b": 1.78, "nearly perpendicular to the bc plane": 1.78}, "birefringence_at_long_wavelengths": 0.016, "birefringence_at_589_nm": 0.014, "abbe_number": 27, "onset_of_direct_absorption_at_1_per_μm_eV": 4.07, "onset_above_band_gap_eV": 0.2, "onset_of_direct_absorption_at_10_per_μm_eV": 5.5, "direct_absorption_at_589_nm_per_μm": 0, "efficiency_of_an_ideal_solar_cell_0.5_μm_thick_by_direct_absorption_percent": 0.1}, "structure": {"cell": {"a": 6.59, "b": 3.919, "c": 7.857, "beta": 108.14}, "sites": [["Na", "2e", 0.1811, 0.25, 0.4743], ["Na", "2e", 0.1862, 0.25, 0.8593], ["O", "2e", 0.8305, 0.25, 0.3333], ["H", "2e", 0.6765, 0.25, 0.2958], ["I", "2e", 0.6796, 0.25, 0.7975]], "relaxed_in": "r²SCAN", "starting_structure": "a calculated one, made by putting other elements into a structure from the Materials Project or the Crystallography Open Database and relaxing it with the learned potential PET-OMat"}, "ground_state": {"method": "r²SCAN", "program": "dft", "energy_above_hull_meV_per_atom": 11, "magnetic_order": "none"}, "notes_on_the_results": {"notes": ["Every transition is moved up by 0.38 eV, which makes the least direct gap 3.87 eV, as in HSE06. That is also its band gap.", "The transition across r²SCAN's least direct gap, at Γ, is allowed: its Kane energy 2|p|²/m is 1.67 eV, as a mean over polarisations.", "Some polarisation reaches 1 per μm at 3.89 eV, and at 5.30 eV all of them do, a spread of 1.41 eV. The first polarisation lies along b and the last perpendicular to the bc plane, 90° apart.", "Up to 11 eV, the mean ε₂, smoothed by 0.1 eV, has a peak of 6.4 at 7.8 eV.", "Spin–orbit coupling, which is left out, narrows the least direct gap by 0.11 eV, and may move the onsets by as much."]}, "run_times": {"this_property": ["HSE06 single point with band energies (10 atoms, 45 k-points, bands at 3 k-points): 8 s on 16 vCPUs (AMD EPYC).", "r²SCAN single point with independent-particle optics (10 atoms, 96 k-points, 48-point k-mesh for the optics, 80 bands, k·p interpolation between the k-points): 92 s on 4 vCPUs (Intel Xeon).", "r²SCAN single point with independent-particle optics (10 atoms, 96 k-points, 1 k-point for the optics, 19 empty bands): 22 s on 4 vCPUs (Intel Xeon).", "Together these used 9.7 vCPU-minutes."]}}